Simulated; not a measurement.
{"formula": "EuHCl", "space_group": "P4/nmm", "property": "Bader charges", "method": {"name": "r²SCAN, with Bader's analysis of the density", "program": "our DFT code", "known_error": "In our tests on over 100 crystals, our DFT code's and VASP's mean charges of an element differed by 0.01 e in the median, and by about 0.3 e at most, in perchlorates, where our DFT code's match a calculation with all the electrons."}, "notes": ["A Bader charge is not an oxidation state: in a salt it's usually smaller, and in an alloy it also counts how the atoms share the space.", "Our own script averages the atoms' charges, and gives any maximum of the density on a bond between two like atoms of a non-metal or metalloid to those atoms.", "The remaining notes are on the crystal's structure and ground state.", "r²SCAN can make the volume of a compound of divalent Eu 5% too small.", "r²SCAN puts europium's filled 4f states too high, so the real gap may be much wider than r²SCAN's.", "r²SCAN can choose the wrong magnetic order, or give one to a crystal that really has none."], "structure": {"origin_choice": 2, "cell": {"a": 4.013, "c": 6.926}, "sites": [["Eu", "2c", 0.25, 0.25, 0.201], ["H", "2a", 0.75, 0.25, 0], ["Cl", "2c", 0.25, 0.25, 0.6491]], "relaxed_in": "r²SCAN", "starting_structure": "a calculated one from the Materials Project"}, "values": {"mean_charges_e": {"Eu": 1.51, "H": -0.69, "Cl": -0.82}, "mean_basin_volumes_Å3": {"Eu": 19.4, "H": 9.8, "Cl": 26.6}}, "ground_state": {"method": "r²SCAN", "program": "our DFT code", "energy_above_hull_meV_per_atom": 0, "magnetic_order": "ferromagnetic"}, "run_times": {"this_property": ["Our DFT code, r²SCAN single point with Bader charges (6 atoms, 864 k-points, spin-polarised): 44 s on 4 vCPUs (AMD EPYC)."]}}